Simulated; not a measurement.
{"formula": "At2Br", "space_group": "C2", "property": "refractive index and optical absorption", "method": {"name": "r²SCAN with spin–orbit coupling, by independent particles, with the shift that would give HSE06's gap without the coupling, and without excitons, local fields or phonons", "program": "dft", "known_error": "In our tests it missed 15 measured gaps of compounds of Tl, Pb or Bi by 0.4 eV on average, mostly too low, and eight refractive indices were 4% too high."}, "notes": ["Each transition is smeared by 0.1 eV, which limits how well an onset is placed.", "The remaining notes are on the crystal's structure and ground state.", "Nearly all the compounds of At from which the hull is built are copies of like elements' compounds, so a missing competing phase is likelier than usual.", "Spin–orbit coupling, left out unless a result names it, is strong in At. In our r²SCAN tests it raised four astatides' formation energies by 0.2 eV per At atom, lowered KAtF₄'s by as much, and narrowed the astatides' gaps by up to 0.9 eV.", "The ground state's two gaps alone don't show whether spin–orbit coupling has inverted the bands.", "With spin–orbit coupling a gap in r²SCAN+rVV10 is usually too narrow, unless the bands are inverted, so it needn't be nearer the real one than the gap without."], "caution": "The crystal's structure or ground state is in some doubt; see the notes after the results.", "structure": {"cell": {"a": 7.494, "b": 4.667, "c": 14.335, "beta": 95.23}, "sites": [["At", "2a", 0, 0, 0], ["At", "2b", 0, 0.3287, 0.5], ["At", "4c", 0.0613, 0.6204, 0.1717], ["Br", "4c", 0.1732, 0.2878, 0.337]], "relaxed_in": "r²SCAN+rVV10", "starting_structure": "a guess, made by putting other elements into another crystal's structure, with its cell estimated from like compounds, by learned potentials and a fit to DFT's volumes"}, "values": {"refractive_index_at_long_wavelengths": 3.07, "electronic_permittivity": 9.99, "refractive_index_at_589_nm": 3.45, "refractive_index_at_589_nm_by_polarisation": {"perpendicular to the bc plane": 2.31, "along b": 3.33, "along c": 4.69}, "birefringence_at_long_wavelengths": 1.792, "birefringence_at_589_nm": 2.382, "abbe_number": null, "onset_of_direct_absorption_at_1_per_μm_eV": 1.19, "onset_above_band_gap_eV": 0.06, "onset_of_direct_absorption_at_10_per_μm_eV": 1.47, "direct_absorption_at_589_nm_per_μm": 39, "efficiency_of_an_ideal_solar_cell_0.5_μm_thick_by_direct_absorption_percent": 30.5}, "ground_state": {"method": "r²SCAN+rVV10", "program": "dft", "energy_above_hull_meV_per_atom": null, "magnetic_order": "none"}, "notes_on_the_results": {"notes": ["Every transition is moved up by 0.53 eV, which without the coupling would make the least direct gap 1.55 eV, as in HSE06. The coupling narrows r²SCAN's least direct gap by 0.36 eV, to 0.67 eV, which the shift makes 1.19 eV. It narrows r²SCAN's band gap by 0.36 eV, and the same change turns the 1.49 eV in HSE06 into 1.13 eV.", "The polarisations' onsets lie close together: their spread, from where one reaches 1 per μm to where all do, is 0.05 eV.", "Up to 8 eV, the mean ε₂, smoothed by 0.1 eV, has a peak of 15 at 2.2 eV.", "Light of 589 nm lies above the direct gap, so the index there is the real part of a complex one, which we haven't tested and which can change fast with the wavelength. The mean index doesn't rise from 656 nm to 486, where it is 3.80 and 2.41, so it has no Abbe number.", "The mean indices, the absorption, its onsets and the efficiency are from n and k averaged over the three principal polarisations, whose permittivities are the eigenvalues of the complex tensor. The electronic permittivity is the mean of those eigenvalues in the static limit, and so needn't be the mean index squared. At 589 nm the three polarisations have indices of 2.31, 3.33 and 4.70, and coefficients 4πk/λ of 14, 33 and 70 per μm. Where the polarisations differ much, a real film or powder can be far from their mean, depending on its grains' size and orientation.", "Sunlight (AM1.5G) offers 43.3 mA/cm² above the band gap of 1.13 eV, of which a film 500 nm thick on a mirror, with no reflection at its front, absorbs 39.6 by direct transitions. With only the radiative loss of a perfect absorber with that gap, a film's efficiency would be 30.5%.", "Without the coupling, by the same functional and shift, absorption would reach 1 per μm at 1.61 eV, which is 0.12 eV above its band gap of 1.49 eV; the spread between polarisations would be 0.21 eV; at 589 nm the absorption would be 21 per μm and the index 4.35; a film's efficiency would be 27.5%.", "Local fields would lower the index and the absorption most for light polarised perpendicular to its chains. The coupling could be strong enough here to have inverted the bands, which this crystal's symmetry wouldn't show. If it has, this isn't an ordinary insulator's spectrum.", "The remaining notes are on the crystal's structure and ground state.", "The crystal's relaxation moved far from the starting structure.", "At its size, the gap in r²SCAN+rVV10 is typically 20 to 40% too narrow, by our tests, and can be under half the real one."]}, "run_times": {"this_property": ["r²SCAN single point, 2 runs (6 atoms): 18 s (42 k-points) and 57 s (192 k-points) on 4 vCPUs (Intel Xeon).", "r²SCAN single point with band energies, 3 runs (6 atoms, 42 k-points): from 21 s (bands at 17 k-points) to 98 s (bands at 102 k-points) on 4 vCPUs (Intel Xeon), summing to 2.5 min.", "HSE06 single point with band energies (6 atoms, 72 k-points, bands at 3 k-points): 93 s on 16 vCPUs (Intel Xeon).", "r²SCAN+SOC single point with band energies (6 atoms, 42 k-points, with a search for the band edges over many further k-points): 4.2 min on 16 vCPUs (Intel Xeon).", "r²SCAN+SOC ground state and band symmetries (6 atoms, 72 k-points): 78 s on 16 vCPUs (Intel Xeon).", "r²SCAN+SOC single point with independent-particle optics (6 atoms, 192 k-points, 1,536-point k-mesh for the optics, 84 empty bands): 70 min on 16 vCPUs (Intel Xeon).", "r²SCAN single point with independent-particle optics (6 atoms, 192 k-points, 1,536-point k-mesh for the optics, 42 empty bands): 5.0 min on 16 vCPUs (Intel Xeon).", "r²SCAN single point with independent-particle optics (6 atoms, 64 k-points, 42 empty bands, k·p interpolation between the k-points): 27 min on 4 vCPUs (Intel Xeon).", "Together these used 24 vCPU-hours."]}}